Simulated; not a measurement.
{"formula": "C22H26Cd2N8O18", "space_group": "P-1", "property": "relaxed structure and formation energy", "method": {"name": "r²SCAN+rVV10", "program": "dft", "known_error": "On molecular and organic crystals with hydrogen in our tests, none with a Hubbard U, it put 14 formation energies 0.1 eV per atom below their measured enthalpies, and made volumes 5% too small, on average. Its competing phases and elements may have used any of our builds. Put on one zero, their energies agreed within 0.13 meV per atom in nine of ten, but about one magnetic run in fifty ended in another state."}, "notes": ["The hull is built from a list of measured and predicted phases of these elements, in the same method. Most of those were relaxed by a learned potential and then loosely by DFT, which in a few left the potential's cell as it was.", "The formation energy leaves out zero-point energy, which matters with so much hydrogen.", "An organic compound can lie far above the hull and still keep, since its bonds change only over high barriers.", "The groups are judged by their atoms' distances, and leave out bonds to metals.", "A label such as C1 counts that element's sites, in the structure's order.", "The formation energy is relative to hcp Cd, graphite, O₂ molecules, N₂ molecules and H₂ molecules.", "Our list of phases has no other structure of this formula, so none was compared.", "The gap in r²SCAN+rVV10 is typically 20 to 30% too narrow, by our tests."], "structure": {"cell": {"a": 7.951, "b": 9.981, "c": 10.488, "alpha": 115.3, "beta": 96.28, "gamma": 91.24}, "sites": [["Cd", "2i", 0.0346, 0.0865, 0.2957], ["C", "2i", 0.1035, 0.7917, 0.2007], ["C", "2i", 0.1243, 0.5409, 0.1988], ["C", "2i", 0.1444, 0.297, 0.2108], ["C", "2i", 0.156, 0.6362, 0.1375], ["C", "2i", 0.1786, 0.3974, 0.1428], ["C", "2i", 0.2363, 0.5869, 0.0155], ["C", "2i", 0.2604, 0.3472, 0.022], ["C", "2i", 0.2539, 0.6954, 0.5884], ["C", "2i", 0.2845, 0.4423, 0.9593], ["C", "2i", 0.4236, 0.7874, 0.4937], ["C", "2i", 0.4689, 0.4199, 0.4499], ["O", "2i", 0.0234, 0.1791, 0.7327], ["O", "2i", 0.0661, 0.3425, 0.3167], ["O", "2i", 0.1895, 0.8876, 0.1813], ["O", "2i", 0.1799, 0.9513, 0.8849], ["O", "2i", 0.193, 0.1224, 0.5049], ["O", "2i", 0.1979, 0.1673, 0.1585], ["O", "2i", 0.3584, 0.4597, 0.7594], ["O", "2i", 0.4264, 0.2668, 0.7923], ["O", "2i", 0.5009, 0.025, 0.1722], ["N", "2i", 0.1809, 0.804, 0.5709], ["N", "2i", 0.2885, 0.8626, 0.5109], ["N", "2i", 0.3618, 0.3854, 0.8277], ["N", "2i", 0.4067, 0.681, 0.5408], ["H", "2i", 0.0578, 0.578, 0.2915], ["H", "2i", 0.1258, 0.1583, 0.5842], ["H", "2i", 0.1748, 0.0259, 0.982], ["H", "2i", 0.2006, 0.6284, 0.6341], ["H", "2i", 0.2312, 0.0265, 0.5011], ["H", "2i", 0.2597, 0.66, 0.9662], ["H", "2i", 0.2965, 0.9627, 0.8655], ["H", "2i", 0.3005, 0.2356, 0.9749], ["H", "2i", 0.3505, 0.3879, 0.4764], ["H", "2i", 0.4121, 0.0833, 0.156], ["H", "2i", 0.4491, 0.4072, 0.3406], ["H", "2i", 0.4371, 0.9445, 0.178], ["H", "2i", 0.4656, 0.1956, 0.55]], "relaxed_in": "r²SCAN+rVV10", "before_relaxation": {"source": "a measured one from the Crystallography Open Database", "space_group": "P-1", "cell": {"a": 8.088, "b": 9.998, "c": 10.646, "alpha": 113.86, "beta": 95.11, "gamma": 91.08}, "sites": [["Cd", "2i", 0.03, 0.0891, 0.294], ["C", "2i", 0.0935, 0.7947, 0.2052], ["C", "2i", 0.1228, 0.5427, 0.2008], ["C", "2i", 0.1442, 0.2956, 0.2078], ["C", "2i", 0.1501, 0.6412, 0.1415], ["C", "2i", 0.1773, 0.4021, 0.1439], ["C", "2i", 0.2277, 0.5956, 0.0211], ["C", "2i", 0.2571, 0.3566, 0.0238], ["C", "2i", 0.26, 0.6978, 0.594], ["C", "2i", 0.2774, 0.4547, 0.9645], ["C", "2i", 0.4191, 0.7856, 0.4933], ["C", "2i", 0.4699, 0.4219, 0.4521], ["O", "2i", 0.0266, 0.1789, 0.7248], ["O", "2i", 0.0652, 0.3376, 0.3117], ["O", "2i", 0.1728, 0.8908, 0.1817], ["O", "2i", 0.1787, 0.9549, 0.8828], ["O", "2i", 0.19, 0.1234, 0.4946], ["O", "2i", 0.1951, 0.1694, 0.1547], ["O", "2i", 0.3434, 0.4794, 0.7672], ["O", "2i", 0.4216, 0.2879, 0.7962], ["O", "2i", 0.4974, 0.0143, 0.1656], ["N", "2i", 0.1859, 0.8068, 0.5782], ["N", "2i", 0.2897, 0.8623, 0.5127], ["N", "2i", 0.3528, 0.4033, 0.833], ["N", "2i", 0.4066, 0.6804, 0.5423], ["H", "2i", 0.0667, 0.5719, 0.2805], ["H", "2i", 0.127, 0.155, 0.551], ["H", "2i", 0.171, 0.019, 0.952], ["H", "2i", 0.2161, 0.6402, 0.6358], ["H", "2i", 0.223, 0.058, 0.499], ["H", "2i", 0.2459, 0.6602, 0.9789], ["H", "2i", 0.273, 0.953, 0.869], ["H", "2i", 0.296, 0.262, 0.9845], ["H", "2i", 0.3652, 0.3967, 0.4792], ["H", "2i", 0.424, 0.065, 0.149], ["H", "2i", 0.4491, 0.4143, 0.3572], ["H", "2i", 0.459, 0.947, 0.173], ["H", "2i", 0.4898, 0.1993, 0.5494]]}}, "values": {"formation_energy_eV_per_atom": -0.498, "energy_above_hull_meV_per_atom": 262, "cohesive_energy_eV_per_atom": 4.74, "band_gap_eV": 2.45, "gap_is_direct": false, "least_direct_gap_eV": 2.47, "density_g_per_cm3": 2.04, "volume_Å3_per_atom": 9.81, "magnetic_order": "none", "covalent_groups_of_non_metals_per_formula_unit": {"C8H3NO6": 2, "C6H8N6": 1, "H2O": 6}, "dimensions_of_bonding": 1, "is_polar": false, "nearest_neighbours_Å": {"O–H": 0.97, "C–H": 1.08, "O–N": 1.22, "C–O": 1.25, "C–N": 1.31, "C–C": 1.39, "Cd–O": 2.29}, "neighbours": {"Cd": "6 O at 2.29 to 2.56 Å and 1 N at 2.32 Å", "C1 and C3": "2 O at 1.25 to 1.27 Å (122 to 123° apart) and 1 C at 1.49 Å", "C2, C6 and C7": "1 H at 1.08 Å and 2 C at 1.39 to 1.40 Å (C–C–C 118 to 121°)", "C4 and C5": "3 C at 1.39 to 1.49 Å", "C8 and C10": "1 H at 1.08 Å and 2 N at 1.31 to 1.36 Å (N–C–N 109 to 110°)", "C9": "2 C at 1.39 Å and 1 N at 1.46 Å", "C11": "2 H at 1.09 Å (109° apart), 1 N at 1.45 Å and 1 C at 1.52 Å (N–C–C 111°)", "O1, O2, O3 and O6": "1 C at 1.25 to 1.27 Å and 1 Cd at 2.30 to 2.56 Å (C–O–Cd 85 to 97°)", "O4 and O5": "2 H at 0.98 to 1.00 Å (104 to 106° apart) and 1 Cd at 2.29 to 2.30 Å", "O7 and O8": "1 N at 1.22 to 1.23 Å", "O9": "2 H at 0.97 Å (103° apart)", "N1": "1 C at 1.31 Å, 1 N at 1.37 Å (C–N–N 108°) and 1 Cd at 2.32 Å", "N2": "1 C at 1.31 Å and 1 N at 1.37 Å (C–N–N 107°)", "N3": "2 O at 1.22 and 1.23 Å (124° apart) and 1 C at 1.46 Å", "N4": "3 C (1 at 1.35, 1 at 1.36 and 1 at 1.45 Å)", "H1, H4, H6, H8, H9, H11 and H13": "1 C at 1.08 to 1.09 Å", "H2, H3 and H10": "1 O at 0.97 to 0.98 Å, facing 1 O at 1.77 to 1.91 Å (O–H···O 160 to 172°)", "H5": "1 O at 1.00 Å, facing 1 N at 1.75 Å (O–H···N 174°)", "H7": "1 O at 0.99 Å, facing 1 O at 1.71 Å (O–H···O 178°)", "H12": "1 O at 0.97 Å, facing 1 O at 2.05 Å (O–H···O 137°)"}, "shortest_distances_of_other_pairs_Å": {"Cd–C": 2.76}, "lowest_mixture_of_other_formulas": [{"formula": "NH4HCO3", "space_group": "Pccn", "share_of_atoms": 0.329, "formation_energy_eV_per_atom": -0.965, "structure_is_from": "the Materials Project"}, {"formula": "NH4CH2O2N", "space_group": "Ibam", "share_of_atoms": 0.326, "formation_energy_eV_per_atom": -0.731, "structure_is_from": "the Materials Project"}, {"formula": "C", "share_of_atoms": 0.201}, {"formula": "CdCO3", "space_group": "R-3c", "share_of_atoms": 0.132, "formation_energy_eV_per_atom": -1.547, "structure_is_from": "the Materials Project"}, {"formula": "N2", "space_group": "P4_2/mnm", "share_of_atoms": 0.013, "formation_energy_eV_per_atom": -0.047, "structure_is_from": "the Materials Project"}], "energy_above_that_mixture_meV_per_atom": 262}, "measured": ["Measured at 223 K: a = 8.088 Å, b = 9.998 Å, c = 10.646 Å, α = 113.86°, β = 95.11° and γ = 91.08° (Ding et al., CrystEngComm, 2014; COD 7214063). The relaxed volume is 4.7% smaller. In the measured cell, the relaxed fractional coordinates put every atom but H within 0.23 Å of its measured place, and every H within 0.35 Å. A measured place of H is often rough, above all where it was found with X-rays, which hardly see H and put it too near the atom that it is bonded to."], "notes_on_the_results": {"notes": ["DFT reaches this structure both by itself and after a learned potential has taken the relaxation's first steps. No distortion of lower symmetry was looked for, except any that an order of spins or orbitals brings, so the crystal may be unstable against one.", "The strongest bonds, judged by their lengths, form chains and separate H₂O groups, and the shortest contact between those is O–H at 1.71 Å. Between atoms other than H it is O–O at 2.70 Å.", "No moments survive from a start with parallel spins.", "The band gap is indirect, from Γ to the zone-boundary point k = (0.5, 0, −0.5). The least direct gap lies at the zone-boundary point k = (0.5, 0, 0). Here k is in the reciprocal axes of the conventional cell."]}, "run_times": {"relaxation_and_ground_state": ["The learned potential PET-MAD, first guess at the structure, which DFT may not use (76 atoms): 71 s on 4 vCPUs (AMD EPYC).", "r²SCAN+rVV10 single point, 2 runs (76 atoms, 18 k-points, spin-polarised): 20 to 24 s each on 16 vCPUs (AMD EPYC).", "r²SCAN+rVV10 relaxation, 3 runs (76 atoms): from 30 s (12 k-points, 13 steps) to 51 s (18 k-points, 13 steps) on 16 vCPUs (AMD EPYC), summing to 1.9 min.", "r²SCAN+rVV10 single point with band energies, 2 runs (76 atoms, 18 k-points): 39 s (bands at 52 k-points) and 41 s (bands at 65 k-points) on 16 vCPUs (AMD EPYC).", "Together these used 67 vCPU-minutes."]}}